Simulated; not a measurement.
{"property": "adsorption energy", "adsorbate": "MoO2Cl2", "adsorbate_name": "dichlorodioxomolybdenum", "adsorbate_formula": "Cl2MoO2", "surface": "bare anatase TiO₂(101)", "series": ["Adsorption of compounds of Mo on bare anatase TiO₂(101), changing the ligands", "Adsorption of MoO2Cl2 on bare oxides, changing the oxide", "Adsorption of MoO2Cl2 on bare TiO₂ and SrTiO₃, changing the form and face"], "definition": "The energy of the slab with one adsorbate, less those of the relaxed clean slab and the free adsorbate, so that a negative one means binding. It has no zero-point, thermal or spin–orbit term.", "method": "Plane-wave PAW DFT, with a dipole correction and Gaussian smearing of 0.01 eV, extrapolated to none. r²SCAN+rVV10 relaxed the slabs at a cutoff of 570 eV with the Γ point. rev-vdW-DF2, RPBE-D3, HSE06-D3 and ωB97M-V are self-consistent single points on those structures, at 510 eV (570 for ωB97M-V). D3 is the dftd3 library's, with zero damping for RPBE and Becke–Johnson damping for HSE06. The free adsorbate is in a box, at Γ. The DFT code's cutoffs are the middle of a smooth edge, and its single points have its search for lower electronic states. The slab's runs have no spin, and that with the adsorbate was tested for a magnetic state.", "slab": "The slab was cut from the bulk crystal, with 4 corrugated layers, of which the lowest is held. Its back is bare and relaxed. Its cell has 96 O and 48 Ti, and one adsorbate on one side, which is 0.86 per nm².", "search": "The learned potential PET-MAD with D3 and another learned potential proposed poses from 208 starts and 48 further moves. DFT took a few steps in 10 trials, and went on to relax 3. The search was for the whole molecule, and didn't look for its reactions, whose products may lie much lower. Starts were put in contact, so a barrier may lie between the gas and a structure here.", "known_errors": "Against 25 measured energies of small molecules on bare MgO, TiO₂ and ZnO, r²SCAN+rVV10 passed our check. It missed them by 0.12 eV on average (20% of their mean), always binding too strongly, and changes between like cases by 0.08 eV (23%). The other methods' errors in the energies were 9% in rev-vdW-DF2, 17% in RPBE-D3, 24% in HSE06-D3 and 19% in ωB97M-V. None of those adsorbates had Cl or Mo, so this case counts as unchecked. In 76 adsorptions of molecules on silicon and, less often, its oxide and nitride, mostly weak ones, the mean differences from our values corrected to CCSD(T) were 8% (0.05 eV) for r²SCAN+rVV10, 10% for rev-vdW-DF2, 12% for ωB97M-V, 15% for RPBE-D3 and 17% for HSE06-D3. In 70 random cases, two searches that were at least as thorough as this one differed by over 0.05 eV in five (by up to 1.2 eV, or about 50%), and in a sixth only one of them found a minimum with the molecule whole. So a lower structure is missed in a few per cent or more. In 25 cases, 1.3 to 2 times the area moved the energy by 0.02 eV on average (1%), and 0.19 at most. In 27 cases on nine crystalline faces, a slab half as thick again moved it by 0.01 eV on average (1%) and 0.08 at most, but on rutile TiO₂(110) the thickness moved it by up to 0.3 eV (12%).", "doubts": ["Some of these results are doubtful; see the notes after them."], "adsorption_energy_eV": {"r²SCAN+rVV10": -1.69, "rev-vdW-DF2": -1.33, "RPBE-D3": -1.43, "HSE06-D3": -1.86, "ωB97M-V": -1.61}, "agreement": "The 5 functionals agree on the sign. They span 0.53 eV, or 31% of r²SCAN+rVV10's value.", "in_r²SCAN+rVV10": {"geometry": {"about": "A bond here is a distance within 0.4 Å of the sum of two covalent radii, or 0.3 Å with H.", "binding": "Its Mo is bonded to 1 O of the surface; 1 of its Cl is bonded to 1 Ti of the surface; 1 of its O is bonded to 1 Ti of the surface.", "bonds_to_the_surface": {"adsorbate Mo (which had bonds to 2 Cl and 2 O) to surface O (which had bonds to 2 Ti)": {"ang": [1.91], "bond_index_ICOBI": [0.74]}, "adsorbate Cl (which had bonds to 1 Mo) to surface Ti (which had bonds to 5 O)": {"ang": [2.46], "bond_index_ICOBI": [0.52]}, "adsorbate O (which had bonds to 1 Mo) to surface Ti (which had bonds to 5 O)": {"ang": [2.17], "bond_index_ICOBI": [0.31]}}, "height_of_its_lowest_O_over_the_outermost_O_ang": 1.08, "its_most_changed_bonds_free_and_adsorbed_ang": {"Mo–Cl": [[2.249, 2.703], [2.249, 2.262]], "Mo–O": [[1.675, 1.748], [1.675, 1.667]]}, "largest_move_in_the_slab_but_for_H_ang": {"O": 0.38}, "shortest_distance_to_its_periodic_images_ang": 6.38}, "parts_of_the_energy_eV": {"straining_the_slab": 1.67, "straining_the_adsorbate": 2.22, "between_its_periodic_images_without_the_slab": 0.0, "joining_the_two_in_those_shapes": -5.58}, "rVV10's_term_within_the_whole_eV": -0.45, "bader_charges_e": {"net_on_the_adsorbate's_atoms": -0.12, "at_its_closest_bonds_before_and_after": {"adsorbate Mo (which had bonds to 2 Cl and 2 O)": [2.46, 2.61], "surface O (which had bonds to 2 Ti)": [-1.04, -1.17], "adsorbate Cl (which had bonds to 1 Mo)": [-0.48, -0.6], "adsorbate O (which had bonds to 1 Mo)": [-0.75, -0.94]}}, "dipole_of_the_free_adsorbate_debye": 1.22, "shift_of_the_vacuum_level_on_adsorption_eV": 0.55, "vibrations": {"about": "Harmonic and unscaled. The slab is fixed but for atoms bonded to the adsorbate (unless 6.5 or more times as heavy as their partner), so some modes are partly the slab's. The zero-point change is with all of it fixed. The adsorbed list has only modes with over 12% of their kinetic energy on the adsorbate, so it may lack the Mo–O stretching against the surface, in which mostly the slab's lighter atom moves. Modes against the surface are rough, and those under 100 cm⁻¹ aren't listed.", "free_per_cm": [1036, 1007, 458, 440, 344, 240, 207, 177, 117], "adsorbed_per_cm": [1033, 864, 695, 440, 380, 354, 346, 334, 319, 312, 289, 229, 210, 184, 150, 145, 127], "change_of_zero_point_energy_on_adsorption_eV": 0.03}, "structure": {"about": "In Å, from the slab's nearest atom, with z along the outward normal.", "cell_ang": [[11.325, 0.0, 0.0], [0.0, 10.247, 0.0], [0.0, 0.0, 34.0]], "adsorbate": ["Mo 0.75 0.48 1.69", "O 1.46 1.97 1.10", "O -0.51 0.98 2.65", "Cl 2.35 -0.30 3.08", "Cl -0.03 -2.11 1.70"], "nearest_atoms_of_the_slab": ["O 0.00 0.00 0.00", "Ti 1.65 3.26 -0.64", "Ti -0.22 -1.91 -0.74", "O -0.28 2.83 -0.74", "O 1.65 1.42 -1.60", "O 3.55 2.78 -0.63", "O 1.69 -2.31 -0.77", "O 3.39 -0.20 -0.04", "O 1.65 4.92 0.08", "O -2.14 -2.31 -0.67", "Ti -0.24 1.06 -1.63", "Ti 3.50 0.97 -1.47", "O -0.23 -3.73 -1.36"]}}, "orbital_levels_from_the_vacuum_eV": {"about": "A thin slab's edges differ from a thick crystal's, and may be those of either face. An empty level within 1.2 eV of the vacuum is left out.", "r²SCAN+rVV10": {"clean_slab_over_the_whole_zone": {"highest_filled": -7.73, "lowest_empty": -4.96}, "free_adsorbate": {"highest_filled": -8.68, "lowest_empty": -4.51}, "clean_slab_on_the_mesh": {"highest_filled": -7.85, "lowest_empty": -4.96}, "with_the_adsorbate_on_the_mesh": {"highest_filled": -8.18, "lowest_empty": -5.51, "shares_of_those_on_the_adsorbate": [0.81, 0.01]}}, "HSE06": {"clean_slab_over_the_whole_zone": {"highest_filled": -8.46, "lowest_empty": -4.55}, "free_adsorbate": {"highest_filled": -9.54, "lowest_empty": -4.26}, "clean_slab_on_the_mesh": {"highest_filled": -8.58, "lowest_empty": -4.55}, "with_the_adsorbate_on_the_mesh": {"highest_filled": -8.84, "lowest_empty": -5.11, "shares_of_those_on_the_adsorbate": [0.84, 0.02]}}}, "notes_on_the_results": {"doubts": ["It counts as whole, but has 1 Mo–Cl bond stretched by over 18%, and so has gone part of the way to a reaction."]}, "runs_below": "They are those on the slab with its adsorbate, and any that ran out of memory. The references' had like inputs, and are left out with their warnings. The first steps were stopped after six on purpose, which the DFT code can call a failure.", "run_times": ["relaxations with a learned potential, and not DFT (149 atoms): 28 s on one shared H100.", "search for poses with the learned potential PET-MAD-S 1.6.0 and D3 (149 atoms): 2,008 s on 16 vCPUs (AMD EPYC).", "r²SCAN+rVV10 first steps from several poses in the DFT code, 3 runs (149 atoms): 211 to 462 s each on 8 vCPUs (AMD EPYC).", "r²SCAN+rVV10 relaxation, 3 runs (149 atoms): 118 to 333 s each on 8 vCPUs (AMD EPYC).", "r²SCAN+rVV10 forces at displaced structures, for vibrations, in the DFT code (149 atoms): 1,975 s on 8 vCPUs (AMD EPYC).", "r²SCAN+rVV10 single point (149 atoms): 459 s on 8 vCPUs (AMD EPYC).", "rev-vdW-DF2 and RPBE single points (149 atoms): 59 s on 8 vCPUs (AMD EPYC).", "HSE06 single point (149 atoms): 18 s on one H200.", "ωB97M-V single point (149 atoms): 32 s on one H100."]}